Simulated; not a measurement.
{"formula": "PrGa3(BO3)4", "space_group": "R32", "property": "effective masses", "method": {"name": "r²SCAN without spin–orbit coupling or phonons, as the bare bands' conductivity masses, averaged over each edge's carriers at 300 K", "program": "Our DFT code and BoltzTraP2 26.3.1"}, "notes": ["A carrier's mass is the harmonic mean over directions.", "The distance to the next band is the least at one k-point, among the states within 0.1 eV of the edge.", "Real 4f levels, which are left out, can lie within the gap, and then take the place of a band edge.", "Coordinates of k are in the reciprocal axes of the conventional cell.", "The remaining notes are on the crystal's structure and ground state.", "Pr is calculated as trivalent, with its 4f electrons held in the core, so their moment and levels are left out. Its PAW file is pslibrary's, regenerated with an added f projector that was set by agreement with VASP.", "Pr's filled 4f level can really lie above the anions' bands, and narrow the gap greatly.", "The gap in r²SCAN is usually too narrow, unless a real 4f level lies inside it."], "caution": "Some of these results are doubtful; see the notes after them.", "structure": {"cell": {"a": 9.519, "c": 7.531}, "sites": [["Pr", "3a", 0, 0, 0], ["Ga", "9d", 0.5525, 0, 0], ["B", "3b", 0, 0, 0.5], ["B", "9e", 0.444, 0, 0.5], ["O", "9e", 0.5897, 0, 0.5], ["O", "9e", 0.8544, 0, 0.5], ["O", "18f", 0.0285, 0.2168, 0.1891]], "relaxed_in": "r²SCAN", "starting_structure": "a calculated one from the Alexandria database"}, "values": {"electron_mass_mₑ": 0.64, "electron_masses_by_direction_mₑ": {"in the ab plane": 0.58, "along c": 0.82}, "electron_density_of_states_mass_mₑ": 0.63, "effective_density_of_conduction_states_at_300_K_per_cm3": 1.3e+19, "conduction_bottom_at": "Γ", "distance_to_the_next_conduction_band_eV": 0.56, "hole_mass_mₑ": 5.3, "hole_masses_by_direction_mₑ": {"in the ab plane": 4.0, "along c": 16}, "hole_density_of_states_mass_mₑ": 6.9, "effective_density_of_valence_states_at_300_K_per_cm3": 4.5e+20, "valence_top_at": "zone-boundary point k = (0, 1, 0.5)", "distance_to_the_next_valence_band_eV": 0.34}, "ground_state": {"method": "r²SCAN", "program": "our DFT code", "energy_above_hull_meV_per_atom": 7, "magnetic_order_without_4f_moments": "none"}, "notes_on_the_results": {"on_the_method": {"known_error": "We have no test on bands as narrow as its holes', whose masses depend strongly on the functional, and whose real carriers often hop as small polarons."}}, "run_times": {"this_property": ["Our DFT code, r²SCAN single point with band energies (20 atoms, 54 k-points, bands at 44 k-points): 10 s on 4 vCPUs (AMD EPYC).", "Our DFT code, r²SCAN single point with band energies, 4 runs (20 atoms, 54 k-points): from 6 s (bands at 56 k-points) to 18 s (bands at 320 k-points) on 16 vCPUs (AMD EPYC), summing to 50 s.", "BoltzTraP2, band interpolation and Boltzmann transport (20 atoms, 4 bands, 300 irreducible k-points): 4 s on 4 vCPUs (AMD EPYC).", "Together these used 14 vCPU-minutes."]}}